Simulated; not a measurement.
{"formula": "Ti2Cu2In", "space_group": "P4/mbm", "property": "plasma frequency and Fermi velocity", "method": {"name": "r²SCAN", "program": "The DFT code and BoltzTraP2 26.3.1", "known_error": "In our tests on 28 metals, its plasma frequencies missed the measured ones by 13% in the median and were mostly too high, most of all in the magnets Fe and FeSn, at 1.7 and 2.6 times the measured."}, "notes": ["BoltzTraP2 interpolated the bands from 320 irreducible k-points. The sums over the Fermi surface are at 300 K, without spin–orbit coupling. The plasma frequency is Drude's, unscreened. All electrons are taken to have one mean free path λ, which isn't calculated. Correlations that make electrons heavier are left out.", "These are the figures of the magnetic order that is given, and can change much with that order.", "The remaining notes are on the crystal's structure and ground state.", "r²SCAN can give a metal moments that are too large, or that the real one lacks, and can choose the wrong order."], "values": {"plasma_frequency_eV": 2.22, "rms_fermi_velocity_1e5_m_per_s": 3.51, "resistivity_times_mean_free_path_1e-16_ohm_m2": 36.1, "lowest_plasma_frequency_eV": 1.11, "highest_plasma_frequency_eV": 3.5, "resistivity_times_mean_free_path_along_best_axis_1e-16_ohm_m2": 14.9, "resistivity_times_mean_free_path_along_worst_axis_1e-16_ohm_m2": 127}, "structure": {"cell": {"a": 7.007, "c": 3.175}, "sites": [["Ti", "4g", 0.1665, 0.6665, 0], ["Cu", "4h", 0.3751, 0.8751, 0.5], ["In", "2b", 0, 0, 0.5]], "relaxed_in": "r²SCAN", "starting_structure": "a calculated one from the Alexandria database"}, "ground_state": {"method": "r²SCAN", "program": "dft", "energy_above_hull_meV_per_atom": 34, "magnetic_order": "antiferromagnetic"}, "notes_on_the_results": {"notes": ["The plasma frequency is 1.11 eV in the ab plane and 3.50 along c, with a root mean square of 2.22. On their own k-mesh, these sums have 0.24 states per eV and atom at the Fermi level.", "The resistivity times λ is 127 × 10⁻¹⁶ Ω m² in the ab plane and 14.9 along c, with a harmonic mean of 36.1.", "The remaining notes are on the crystal's structure and ground state.", "The crystal lies 34 meV per atom above another structure of this formula, one built by analogy with a form of Zr₂Cu₂In, in space group P4_2/mnm."]}, "run_times": {"this_property": ["r²SCAN single point with band energies, 5 runs (20 atoms, 288 k-points, spin-polarised): from 38 s (bands at 60 k-points) to 2.0 min (bands at 320 k-points) on 16 vCPUs, summing to 6.8 min.", "BoltzTraP2, band interpolation and Boltzmann transport, 3 runs (20 atoms, 24 bands): from 5 s (60 irreducible k-points) to 7 s (320 irreducible k-points) on 4 vCPUs (AMD EPYC), summing to 18 s.", "Together these used 1.8 vCPU-hours."]}}